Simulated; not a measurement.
{"formula": "Rb3AuGe4", "space_group": "Pmmn", "property": "point defect", "of": {"defect": "Sb on Ge's site", "site": ["Ge", "4f", 0.5543, 0.25, 0.5576]}, "method": {"name": "r²SCAN supercell at one k-point, searched from several starting structures in PBEsol, corrected for its size, and set against HSE06's band edges", "program": "VASP 6.6.1, with our DFT code for the band edges and the permittivity, and pydefect 0.10.1 for the correction"}, "notes": ["Charges from +1 to −1 were calculated, in a supercell of 64 atoms whose images lie 13.9 Å apart. There, at one mean-value k-point, away from Γ, VASP relaxed eleven defect structures with PBEsol, and then, with r²SCAN, the best at each charge that the defect held. A relaxation stops, often at its first step in the second functional, once it is predicted to gain under 4 meV more in the first or 8 meV in the second, and that gain is counted. One that runs out of steps may have up to 50 meV left. The size correction (after Kumagai and Oba) uses a static permittivity of 9.1 to 16.0 by axis. Of two sites it is on the one that is lowest at a charge of +1, by 0.02 eV in PBEsol. Its other charges were started only there, and on another site its levels may differ.", "Only the nearest neighbours are listed, so longer bonds may be left out.", "The remaining notes are on the crystal's structure and ground state.", "In an intermetallic compound, boride, carbide or silicide of a transition metal, the gap in r²SCAN can be too wide as well as too narrow."], "caution": "Some of these results are doubtful; see the notes after them.", "values": {"host_band_gap_eV": 1.32, "stable_charges": [1, 0], "further_charges_may_be_stable": true, "transition_levels": [{"charges": "+1/0", "above_valence_band_eV": null, "below_conduction_band_eV": null}], "formation_energy_with_fermi_level_at_valence_band_top_eV": {"+1": -0.15, "0": null}, "formation_energy_with_fermi_level_in_mid_gap_eV": 0.51, "growth_for_these_energies": {"favours_the_defect": "most", "chemical_potentials_from_elements_at_0_K_eV": {"Sb": -0.61, "Ge": -0.04}, "in_equilibrium_with": ["solid Rb₈Au₃Ge₄₃ (structure by analogy)", "solid RbSb from the Materials Project", "solid Rb₂AuSb (structure by analogy)"]}}, "structure": {"origin_choice": 2, "cell": {"a": 6.943, "b": 12.505, "c": 6.136}, "sites": [["Rb", "2a", 0.25, 0.25, 0.0705], ["Rb", "4e", 0.25, 0.0149, 0.6661], ["Au", "2b", 0.25, 0.75, 0.8096], ["Ge", "4e", 0.25, 0.6404, 0.1724], ["Ge", "4f", 0.5543, 0.25, 0.5576]], "relaxed_in": "r²SCAN", "starting_structure": "a measured one from the Crystallography Open Database"}, "ground_state": {"method": "r²SCAN", "program": "our DFT code", "energy_above_hull_meV_per_atom": 0, "magnetic_order": "none"}, "notes_on_the_results": {"notes": ["Aligned by the mean electrostatic potential, HSE06's valence-band top lies 0.17 eV below r²SCAN's, and its conduction-band bottom 0.08 eV above r²SCAN's, whose gap is 1.07 eV with the supercell's settings. These values leave out spin–orbit coupling, which narrows the ground state's gap by 0.09 eV. Unless it is said below, a deep level stays put while those edges move, so its depth changes by that edge's shift.", "The level (+1/0) isn't settled: at a charge of 0, the search for a trapped electron found only one that has at most a quarter of its orbital on any one atom, and whose depth this method can't give. It isn't known whether the defect can turn negative.", "At a charge of +1, it has 3 Ge at 2.70 to 2.84 Å and 1 Au at 2.78 Å, where Ge had 3 Ge at 2.54 to 2.72 Å and 1 Au at 2.63 Å.", "At a charge of −1 the extra electrons spread widely from each of the search's usual starting structures that settled in PBEsol, whose conduction band lies too low. So four distorted starting structures were relaxed again at a k-point where that band lies 0.08 eV higher. The lowest structure that kept those electrons localised wasn't the best at that charge back at the usual k-point. A DX centre isn't ruled out.", "These further numbers aren't settled. A state at a charge of 0 isn't counted, since a carrier might trap itself more deeply. If it is counted, then by r²SCAN's own states, at +1, 0 and −1, (+1/0) lies 0.08 eV below the conduction-band bottom. A carrier in a wide orbital is counted from its band edge there, and moves with it from r²SCAN to HSE06. The energy of an electron in a wide orbital depends on the cell. At its one k-point, the perfect crystal's lowest empty level lies 0.25 eV above the conduction-band bottom. At a charge of 0 the search for a trapped electron found one that is bound by 0.28 eV, but only 19% of it lies on its leading atom. The distortion that traps the electron costs 0.34 eV, so that its light would peak at 0.69 eV.", "These numbers aren't settled, and are only for information. With the Fermi level at the valence-band top, the formation energy came out at 1.10 eV or less at a charge of 0. A bound isn't a run's energy, but that of the next charge with a weakly bound carrier added.", "With the Fermi level at the valence-band top, the formation energy is 2.65 eV at a charge of −1. By these runs that charge is never stable, and in a larger cell the defect may not keep it.", "With the Fermi level less than 0.15 eV above the valence-band top its energy is below zero, so it would form until it had pushed the Fermi level back."], "on_the_method": {"known_error": "Twenty donors' levels were 0.15 eV from measured ones on average, but the seven deeper than 0.1 eV were 0.4 off and the worst 1.4; formation energies were 0.5 eV off for Schottky and Frenkel pairs, nearly all in halides, and a like calculation of neutral oxygen vacancies was 0.8 eV off."}}, "run_times": {"this_property": ["Our DFT code, r²SCAN single point (16 atoms, 18 k-points): 15 s on 4 vCPUs (AMD EPYC).", "Our DFT code, HSE06 single point with band energies (16 atoms, 32 k-points, bands at 5 k-points): 3.3 min on 32 vCPUs (AMD EPYC).", "Our DFT code, r²SCAN single point with band energies (16 atoms, 75 k-points, bands at 4 k-points): 29 s on 4 vCPUs (AMD EPYC).", "Our DFT code, r²SCAN DFPT Γ-point phonons, permittivity and Born charges with their ground state (16 atoms, 48 k-points, 168-point k-mesh for the density and further k-points of its own for the field's response): 4.0 min on 16 vCPUs (AMD EPYC).", "pydefect, finite-size charge corrections, 20 runs: 2 to 3 s each on 4 vCPUs, summing to 47 s.", "Its runs, timed or not, include those on the perfect crystal, and any on an element, but not those behind its hull of competing phases."]}}